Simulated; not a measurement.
{"formula": "Cs2RbNpF8", "space_group": "I-4m2", "property": "relaxed structure and formation energy", "method": {"name": "r²SCAN", "program": "dft", "known_error": "On compounds of Pa to Cm in our tests, with or without rVV10, it missed over 50 measured formation enthalpies by 0.07 to 0.08 eV per atom and 147 volumes by 2.2% on average."}, "notes": ["A learned potential took the relaxation's first steps, and DFT finished it. No distortion of lower symmetry was looked for, except any that an order of spins or orbitals brings, so the crystal may be unstable against one.", "The values with spin–orbit coupling rest on a further run, with no atom moved and the spins started along c. All the others leave it out. With Pa to Cm we haven't tested the coupling's effect on the formation energy against measurement, and it can differ much between functionals and between programs.", "The hull is built from a list of measured and predicted phases of these elements, in the same method. Most of those were relaxed by a learned potential and then loosely by DFT, which in a few left the potential's cell as it was.", "In our tests the cohesive energies of Th to Cm missed by up to 1 eV per atom.", "A label such as Cs1 counts that element's sites, in the structure's order.", "The formation energy is relative to bcc Cs, bcc Rb, α-Np and F₂ molecules.", "Our list of phases has no other structure of this formula, so none was compared.", "A partly filled 5f shell has several states in r²SCAN, and a calculation can end in one that is up to 0.1 eV per atom above the lowest, with another gap and another ranking of the magnetic orders.", "The moments on neptunium are the spins alone, without the orbital moment, which opposes the spin and is usually as large or larger. The real moments on neptunium, and their order, may be quite different, or they may vanish.", "Neptunium has no stable isotope, so this crystal is radioactive.", "r²SCAN can choose the wrong magnetic order, or give one to a crystal that really has none."], "caution": "Some of these results are doubtful; see the notes after them.", "structure": {"cell": {"a": 6.428, "c": 12.234}, "sites": [["Cs", "2a", 0, 0, 0], ["Cs", "2c", 0, 0.5, 0.25], ["Rb", "2b", 0, 0, 0.5], ["Np", "2d", 0, 0.5, 0.75], ["F", "16j", 0.1941, 0.3009, 0.6462]], "relaxed_in": "r²SCAN", "before_relaxation": {"source": "a calculated one from the Alexandria database", "space_group": "I-4m2", "cell": {"a": 6.502, "c": 12.362}, "sites": [["Cs", "2a", 0, 0, 0], ["Cs", "2c", 0, 0.5, 0.25], ["Rb", "2b", 0, 0, 0.5], ["Np", "2d", 0, 0.5, 0.75], ["F", "16j", 0.194, 0.3015, 0.6466]]}}, "values": {"formation_energy_eV_per_atom": -3.38, "energy_above_hull_meV_per_atom": 0, "cohesive_energy_eV_per_atom": 4.5, "band_gap_eV": 0.9, "gap_is_direct": false, "least_direct_gap_eV": 0.92, "density_g_per_cm3": 4.86, "volume_Å3_per_atom": 21.06, "magnetic_order": "ferromagnetic", "kind_of_order_is_decided_in_this_method": false, "net_moment_μB_per_formula_unit": 2.0, "formation_energy_with_spin_orbit_eV_per_atom": -3.394, "band_gap_with_spin_orbit_eV": 0.84, "dimensions_of_bonding": 3, "is_polar": false, "nearest_neighbours_Å": {"Np–F": 2.19, "Rb–F": 2.91, "Cs–F": 2.95}, "neighbours": {"Cs1": "8 F at 2.95 Å [distorted CsF₈ cube]", "Cs2": "8 F at 3.04 Å", "Rb": "8 F at 2.91 Å", "Np": "8 F at 2.19 Å [NpF₈ cube]", "F": "1 Np at 2.19 Å, 1 Rb at 2.91 Å and 2 Cs at 2.95 and 3.04 Å"}, "lowest_mixture_of_other_formulas": [{"formula": "Cs2NpF7", "space_group": "C2/c", "share_of_atoms": 0.556, "formation_energy_eV_per_atom": -3.469, "structure_is_by_analogy": true}, {"formula": "Rb3NpF8", "space_group": "I4/mmm", "share_of_atoms": 0.333, "formation_energy_eV_per_atom": -3.388, "structure_is_from": "Alexandria"}, {"formula": "CsF", "space_group": "Fm-3m", "share_of_atoms": 0.111, "formation_energy_eV_per_atom": -2.856, "structure_is_from": "the Materials Project"}], "energy_above_that_mixture_meV_per_atom": -6}, "notes_on_the_results": {"notes": ["The lowest orders that were compared lie within 1 meV per magnetic atom of each other, so in this method the crystal would order only below about 10 K, if at all, unless other pairs of spins couple more strongly.", "The relaxed crystal is itself among the listed phases, one from Alexandria.", "The magnetic order is undecided, since the lowest states are too close to rank with confidence.", "The band gap is indirect, from the zone-boundary point k = (0, 0, 1) to the zone-boundary point k = (0.5, 0, 0.5). Both edges of the gap belong to the majority spin. The least direct gap within one spin lies at a point near k = (0.29, 0, 1). r²SCAN puts the filled 5f levels of neptunium too high and the empty ones too low, so the real gap may be much wider than r²SCAN's, as it was by 1.5 to 2 eV in our tests of three dioxides. Here k is in the reciprocal axes of the conventional cell."]}, "run_times": {"relaxation_and_ground_state": ["The learned potential PET-OMat, first guess at the structure, which DFT may not use (12 atoms): 6 s on 4 vCPUs (AMD EPYC).", "r²SCAN single point, 10 runs: from 17 s (12 atoms, 75 k-points, light settings) to 2.6 min (24 atoms, 24 k-points, spin-polarised, light settings) on 4 vCPUs (Intel Xeon), summing to 11 min.", "r²SCAN single point, 15 runs (spin-polarised): from 17 s (12 atoms, 48 k-points, light settings) to 3.8 min (24 atoms, 64 k-points, light settings) on 16 vCPUs (Intel Xeon), summing to 15 min.", "r²SCAN relaxation, 4 runs (spin-polarised): from 28 s (12 atoms, 147 k-points, 2 steps) to 2.4 min (24 atoms, 50 k-points, 4 steps) on 16 vCPUs (Intel Xeon), summing to 5.9 min.", "r²SCAN single point with band energies, 2 runs (12 atoms, 147 k-points, spin-polarised): 42 s (bands at 38 k-points) and 57 s (bands at 98 k-points) on 16 vCPUs (Intel Xeon).", "r²SCAN single point with band energies (12 atoms, 48 k-points, bands at 14 k-points, spin-polarised): 82 s on 4 vCPUs (Intel Xeon).", "r²SCAN+SOC single point with band energies (12 atoms, 48 k-points, bands at 14 k-points): 99 s on 16 vCPUs (Intel Xeon).", "Together these used 7.2 vCPU-hours."]}}